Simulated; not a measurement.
{"formula": "LaMnCoGe2", "space_group": "I-4m2", "property": "magnetocrystalline anisotropy and orbital moments", "method": {"name": "r²SCAN with spin–orbit coupling, in the projected form, by second variation, summed by tetrahedra", "program": "dft", "known_error": "On 20 ferromagnetic metals in our tests, given their measured structures and orders, it had the measured easy direction for 16 and the anisotropy constant within a factor of two for 10, but another order can reverse its sign. r²SCAN has no unique form for spins that can tilt. On 60 random magnets with small cells, in the DFT code but with smearing, older PAW data and coarser k-meshes, the spin–orbit part in its multicollinear form, which we trust less, differed from the projected form's by a median of 21%, and had the other sign for 6. In the projected form, second variation came within 10% of self-consistent runs for 56 of the 58 of those that had both."}, "notes": ["These values belong to the calculated collinear order, which may well not be the real one, and another order would have others.", "In the calculated order, spins are opposed in all of the Co–Mn pairs at 2.95 Å and in none of the Co–Co pairs at 4.17 Å. The real crystal's pattern can be another.", "The anisotropy is for 0 K, and includes the dipolar energy. We haven't tested the orbital moments against measurements.", "The remaining notes are on the crystal's structure and ground state.", "r²SCAN puts the magnetic metals Cr, Fe and Co too low in energy beside many of their compounds, so one that has been made can seem unstable, most of all where that element is among its competing phases.", "r²SCAN can give a metal moments that are too large, or that the real one lacks, and can choose the wrong order."], "values": {"anisotropy_constant_MJ_per_m3": 0.52, "anisotropy_energy_meV_per_magnetic_atom": 0.15, "easy_axis": "c", "direction_is_clear_of_the_k_point_error": true, "orbital_moments_μB": {"spins along c": {"Mn": 0.008, "Co": 0.081}, "spins along a": {"Mn": 0.014, "Co": 0.073}}}, "structure": {"cell": {"a": 4.168, "c": 10.612}, "sites": [["La", "2a", 0, 0, 0], ["Mn", "2c", 0, 0.5, 0.25], ["Co", "2d", 0, 0.5, 0.75], ["Ge", "4e", 0, 0, 0.3745]], "relaxed_in": "r²SCAN", "starting_structure": "a calculated one from the Open Quantum Materials Database"}, "ground_state": {"method": "r²SCAN", "program": "dft", "energy_above_hull_meV_per_atom": 15, "magnetic_order": "antiferromagnetic"}, "notes_on_the_results": {"notes": ["Spin–orbit coupling is added to the collinear state by second variation. In r²SCAN the spin moments within atomic spheres are Mn ±3.55, Co ±1.48, Ge ±0.07 μB. The magnetic atoms are taken to be those of Mn and Co.", "The easy axis is c. Spins at right angles to it, along a, cost 0.150 meV per magnetic atom more, so K = 0.52 MJ/m³, to within about 0.04 from the k-points and how they are summed.", "In meV per magnetic atom, the energy along a less that along c is made of +0.161 from spin–orbit coupling in second variation with smearing, −0.021 from removing the smearing and +0.010 from the dipolar fields between the atoms (without a sample's shape). Half the change in each element's spin–orbit energy is La +0.019, Mn +0.043, Co +0.103, Ge −0.009. That splits what two elements cause together equally between them, and would add up to the first part if second order were exact.", "Orbital moments are means over a site's atoms, projected on orthogonalised (Löwdin) atomic orbitals, in second variation, and positive where parallel to the atom's spin.", "The dipolar part is summed over the spin density of the run without spin–orbit coupling. It leaves out each atom's field on itself, taking an atom to be all the points that lie nearest to it. With touching spheres as the atoms, it would be +0.009 meV per magnetic atom, in place of +0.010.", "In its projected form, r²SCAN sees the spin density only along the direction that is being tested, so a tilt of the spins away from that direction has no exchange field.", "The finest k-mesh has 1,600 points. The directions' energies are summed on it by tetrahedra, which have no smearing but converge more slowly with the k-mesh. The density, the spin and orbital moments and the elements' shares have a Gaussian smearing of 0.1 eV. The PAW data and the cutoff, of 561 eV, are the defaults of the DFT code."]}, "run_times": {"this_property": ["r²SCAN single point (10 atoms, 200 k-points, spin-polarised): 63 s on 4 vCPUs (Intel Xeon).", "NumPy and SciPy, dipolar sum over the spin density: 10 s on 4 vCPUs (Intel Xeon).", "r²SCAN single point with force-theorem magnetic anisotropy, continued from the converged state (10 atoms, 200 k-points, 1,600-point k-mesh for the non-self-consistent bands, spin-polarised): 13 min on 4 vCPUs (Intel Xeon).", "Together these used 57 vCPU-minutes."]}}